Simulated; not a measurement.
{"formula": "CsTl2AsO4", "space_group": "Imm2", "property": "relaxed structure and formation energy", "method": {"name": "r²SCAN", "program": "our DFT code", "known_error": "On oxides and halides in our tests, it missed measured formation enthalpies by 0.07 eV per atom and volumes by 1% on average. Its competing phases and elements may have used any of our builds. Put on one zero, their energies agreed within 0.13 meV per atom in nine of ten, but about one magnetic run in fifty ended in another state."}, "notes": ["A learned potential took the relaxation's first steps, and DFT finished it. No distortion of lower symmetry was looked for, except any that an order of spins or orbitals brings, so the crystal may be unstable against one.", "The values with spin–orbit coupling rest on a further run, with no atom moved. All the others leave it out. In our tests on six compounds, our DFT code and VASP differed by 0.01 eV per atom on average in the coupling's effect on the formation energy.", "The hull is built from a list of measured and predicted phases of these elements, in the same method. Most of those were relaxed by a learned potential and then loosely by DFT, which in a few left the potential's cell as it was.", "Without spin–orbit coupling, which lowers free atoms of Tl, Pb, Bi and Po, the cohesive energy is too high.", "A label such as O1 counts that element's sites, in the structure's order.", "The formation energy is relative to bcc Cs, hcp Tl, black As (not its usual form) and O₂ molecules.", "Our list of phases has no other structure of this formula, so none was compared.", "The gap in r²SCAN is typically 20 to 30% too narrow, by our tests.", "With spin–orbit coupling a gap in r²SCAN is usually too narrow, so it needn't be nearer the real one than the gap without."], "values": {"formation_energy_eV_per_atom": -1.382, "energy_above_hull_meV_per_atom": 29, "cohesive_energy_eV_per_atom": 3.77, "band_gap_eV": 3.11, "gap_is_direct": true, "least_direct_gap_eV": 3.11, "density_g_per_cm3": 6.56, "volume_Å3_per_atom": 21.53, "magnetic_order": "none", "formation_energy_with_spin_orbit_eV_per_atom": -1.343, "band_gap_with_spin_orbit_eV": 3.0, "least_direct_gap_with_spin_orbit_eV": 3.0, "dimensions_of_bonding": 3, "is_polar": true, "nearest_neighbours_Å": {"As–O": 1.7, "Tl–O": 2.5, "Cs–O": 2.98}, "neighbours": {"Cs": "4 O (2 at 2.98 and 2 at 3.08 Å) [CsO₄, all to one side, with angles of 62, 73 and 140°]", "Tl": "3 O (1 at 2.50 and 2 at 2.60 Å) [distorted TlO₃ trigonal pyramid]", "As": "4 O (2 at 1.70 and 2 at 1.71 Å) [AsO₄ tetrahedron]", "O1": "1 As at 1.71 Å, 2 Tl at 2.60 Å and 1 Cs at 2.98 Å", "O2": "1 As at 1.70 Å, 1 Tl at 2.50 Å (As–O–Tl 146°) and 1 Cs at 3.08 Å"}, "shortest_distances_of_other_pairs_Å": {"Cs–Tl": 3.8, "Tl–Tl": 3.86}, "lowest_mixture_of_other_formulas": [{"formula": "Tl3AsO4", "space_group": "P6_3", "share_of_atoms": 0.667, "formation_energy_eV_per_atom": -1.187, "structure_is_from": "the Materials Project"}, {"formula": "Cs3AsO4", "space_group": "Pnma", "share_of_atoms": 0.333, "formation_energy_eV_per_atom": -1.858, "structure_is_from": "the Materials Project"}], "energy_above_that_mixture_meV_per_atom": 29}, "structure": {"cell": {"a": 5.912, "b": 8.623, "c": 6.758}, "sites": [["Cs", "2a", 0, 0, 0], ["Tl", "4d", 0, 0.2238, 0.4979], ["As", "2b", 0, 0.5, 0.0185], ["O", "4c", 0.2604, 0, 0.3779], ["O", "4d", 0, 0.3358, 0.1567]], "relaxed_in": "r²SCAN", "before_relaxation": {"source": "a calculated one, made by putting other elements into a structure from the Materials Project or the Crystallography Open Database and relaxing it with the learned potential PET-OMat", "space_group": "Imm2", "cell": {"a": 6.028, "b": 8.752, "c": 6.927}, "sites": [["Cs", "2a", 0, 0, 0], ["Tl", "4d", 0, 0.2237, 0.4908], ["As", "2b", 0, 0.5, 0.0141], ["O", "4c", 0.2613, 0, 0.3729], ["O", "4d", 0, 0.3348, 0.1511]]}}, "notes_on_the_results": {"notes": ["Through its 3 O, Tl shares an edge with 1 Tl, and corners with 3 As. Through its 4 O, As shares corners with 6 Tl. That count leaves out Cs.", "No moments survive from a start with parallel spins.", "The band gap is direct, at the zone-boundary point k = (0, 1, 0). Here k is in the reciprocal axes of the conventional cell."]}, "run_times": {"relaxation_and_ground_state": ["The learned potential PET-MAD, first guess at the structure, which DFT may not use (8 atoms): 9 s on 4 vCPUs (Intel Xeon).", "Our DFT code, r²SCAN single point, 3 runs (8 atoms): from 6 s (45 k-points) to 16 s (288 k-points) on 4 vCPUs (Intel Xeon), summing to 38 s.", "Our DFT code, r²SCAN relaxation (8 atoms, 4×4×4 k-mesh, 6 steps): 13 s on 4 vCPUs (Intel Xeon).", "Our DFT code, r²SCAN single point with band energies, 2 runs (8 atoms, 4×4×4 k-mesh): 7 s (bands at 5 k-points) and 16 s (bands at 70 k-points) on 4 vCPUs (Intel Xeon).", "Our DFT code, r²SCAN+SOC single point with band energies (8 atoms, 45 k-points, bands at 11 k-points): 13 s on 4 vCPUs (Intel Xeon).", "Our DFT code, r²SCAN+SOC single point with band energies (8 atoms, 45 k-points, with a search for the band edges over many further k-points): 7 s on 16 vCPUs (AMD EPYC).", "Together these used 8.3 vCPU-minutes."]}}